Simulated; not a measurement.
{"formula": "Cs6K3AlSb4", "space_group": "P6_3/mmc", "property": "surface energy and band edges", "of": {"face": "(1 0 -1 1)", "termination": "half a plane of K, with half a plane of Sb at 0.08 Å, half a plane of K at 0.16 Å and Cs at 0.99 Å beneath it as cut"}, "method": {"name": "r²SCAN+rVV10 on a slab, with HSE06 for the band edges that are marked so", "program": "dft", "known_error": "In our tests on ten faces, ionisation energies were on average 0.4 eV off in HSE06 and 0.8 in r²SCAN, and up to 1.1 and 1.7 too low (MgO), and seven faces' affinities 0.3 and 0.4 eV off on average, and up to 0.9 and 1.2; the surface energy is untested."}, "notes": ["The band edges are the crystal's own, and leave out the face's states in the gap.", "The cut isn't flat, but goes round some atoms.", "The slab is bare and stoichiometric. A learned potential (PET-OMat) chose its cut and starting positions, from which r²SCAN+rVV10 relaxed it, with its middle held. A reconstruction may have been missed.", "The values leave out spin–orbit coupling.", "The remaining notes are on the crystal's structure and ground state.", "Without spin–orbit coupling, a narrow gap in r²SCAN+rVV10 of a compound of Sb, Te, Hg or Tl can be too wide as well as too narrow."], "structure": {"cell": {"a": 10.948, "c": 11.463}, "sites": [["Cs", "12k", 0.2094, 0.4188, 0.5426], ["K", "6h", 0.1193, 0.2386, 0.25], ["Al", "2c", "1/3", "2/3", 0.25], ["Sb", "2a", 0, 0, 0], ["Sb", "6h", 0.4731, 0.9462, 0.25]], "relaxed_in": "r²SCAN+rVV10", "starting_structure": "a measured one from the Crystallography Open Database", "slab": {"atoms": 168, "thickness_A": 21.9, "surface_cell": {"a": 15.85, "b": 21.9, "gamma": 110.2}}}, "values": {"surface_energy_J_per_m2": 0.34, "ionisation_energy_eV": 2.48, "electron_affinity_eV": 1.36, "ionisation_energy_hse06_eV": 2.64, "electron_affinity_hse06_eV": 1.22, "gap_at_face_eV": 0.43, "filled_surface_states_above_valence_top_eV": 0.25, "empty_surface_states_below_conduction_bottom_eV": 0.44, "tensile_surface_stress_averaged_over_directions_N_per_m": 0.1, "outer_atoms_move_out_from_slab_middle_A": {"K": -0.01}}, "ground_state": {"method": "r²SCAN+rVV10", "program": "dft", "energy_above_hull_meV_per_atom": 0, "magnetic_order": "none"}, "notes_on_the_results": {"notes": ["The cut breaks 9.2 Cs–Sb (4.00 to 4.19 Å) and 3.1 K–Sb (3.57 to 3.65 Å) bonds per nm², besides 6.1 Cs–Cs (4.07 to 4.75 Å), 6.1 Cs–K (3.76 to 4.19 Å), 1.2 Cs–Al (4.10 Å) and 1.2 K–K (3.92 Å) contacts, for the two new faces together."]}, "run_times": {"this_property": ["The learned potential PET-OMat, first guess at the structure, which DFT may not use (28 atoms): 8 s on 4 vCPUs (Intel Xeon).", "The learned potential PET-OMat, screening and relaxations of candidate slabs, 4 runs: from 2.0 min (at most 128 atoms, 1 face) to 7.5 min (at most 128 atoms, 12 faces) on 16 vCPUs, summing to 18 min.", "r²SCAN+rVV10 single point, 16 runs: from 19 s (56 atoms, 12 k-points) to 5.8 min (112 atoms, 15 k-points, cell with vacuum) on 16 vCPUs, summing to 38 min.", "r²SCAN+rVV10 single point, 5 runs: from 45 s (28 atoms, 12 k-points) to 95 s (56 atoms, 20 k-points) on 4 vCPUs, summing to 5.6 min.", "r²SCAN+rVV10 single point (140 atoms, 15 k-points, cell with vacuum): 16 min on 32 vCPUs (Intel Xeon).", "r²SCAN+rVV10 single point, 2 runs: 6 s (84 atoms, 6 k-points, cell with vacuum) and 6 s (28 atoms, 210 k-points) on one H100 GPU.", "r²SCAN+rVV10 relaxation in a fixed cell, 4 runs (cell with vacuum): from 42 s (56 atoms, 2 k-points, 6 steps) to 9.8 min (112 atoms, 6 k-points, 12 steps) on 16 vCPUs, summing to 19 min.", "r²SCAN+rVV10 relaxation in a fixed cell (112 atoms, 2 k-points, cell with vacuum, 6 steps): 9 s on one H100 GPU.", "r²SCAN+rVV10 relaxation in a fixed cell (168 atoms, 4 k-points, cell with vacuum, 5 steps): 5.1 min on 32 vCPUs (Intel Xeon).", "r²SCAN+rVV10 single point with band energies, 4 runs: from 10 s (28 atoms, 3×3×3 k-mesh, bands at 1 k-point) to 14 min (168 atoms, 4 k-points, bands at 10 k-points, cell with vacuum) on 16 vCPUs, summing to 36 min.", "r²SCAN+rVV10 single point with band energies (28 atoms, 2×2×2 k-mesh, bands at 1 k-point): 39 s on 4 vCPUs (Intel Xeon).", "HSE06 single point (28 atoms, 2×2×2 k-mesh): 20 s on 32 vCPUs (AMD EPYC).", "HSE06 single point, 3 runs (2 k-points, cell with vacuum): from 3.6 min (56 atoms) to 23 min (112 atoms) on 16 vCPUs (Intel Xeon), summing to 41 min.", "Together these used 52 vCPU-hours and 22 s of an H100.", "These runs were for 5 cuts of its faces together."]}}